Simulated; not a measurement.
{"formula": "GaBr3", "space_group": "P2_1/c", "property": "relaxed structure and ground state", "method": {"name": "B3LYP", "program": "dft", "in_general": "The crystal is relaxed with density functional theory in a plane-wave PAW code, using B3LYP, a hybrid functional that was fitted to molecules, with a fifth of exact exchange, with spin. DFT starts from a learned potential's guess (PET-MAD or PET-OMat) where that lies near the starting structure, and from the starting structure too where the guess goes far. A few collinear magnetic orders are tried wherever a moment survives, and the relaxation keeps the starting symmetry unless such an order lowers it. All this is at 0 K, for perfectly ordered crystals, without zero-point energy, spin–orbit coupling, a Hubbard U or long-range dispersion forces. Here r²SCAN relaxes each crystal first and searches its magnetic orders. B3LYP then relaxes it again on a coarser k-mesh, and its energy is corrected to the usual mesh by the change that r²SCAN shows between the two. In HSE06, where we tested it, that leaves an error of about 2 meV per atom in an insulator, and up to 20 in a metal. Where both functionals give a crystal no moments and a gap of over 0.15 eV, and r²SCAN shows that the coarser mesh displaces its structure, that is corrected in the same way."}, "caution": "Some of these results are doubtful; see the notes after them.", "structure": {"cell": {"a": 13.186, "b": 9.596, "c": 17.904, "beta": 110.5}, "sites": [["Ga", "4e", 0.1395, 0.0253, 0.0324], ["Br", "4e", 0.0123, 0.6443, 0.4393], ["Br", "4e", 0.2097, 0.3287, 0.4621], ["Br", "4e", 0.2476, 0.5884, 0.644]], "relaxed_in": "B3LYP", "starting_structure": "a measured one from the Crystallography Open Database", "before_relaxation": {"space_group": "P2_1/c", "cell": {"a": 8.874, "b": 5.637, "c": 11.006, "beta": 107.81}, "sites": [["Ga", "4e", 0.2005, 0.0022, 0.0496], ["Br", "4e", 0.0014, 0.7233, 0.385], ["Br", "4e", 0.3276, 0.2485, 0.4531], ["Br", "4e", 0.3297, 0.7439, 0.7096]]}}, "values": {"volume_Å3_per_atom": 132.63, "density_g_per_cm3": 0.97, "formation_energy_eV_per_atom": -0.983, "band_gap_eV": 5.26, "least_direct_gap_eV": 5.26, "magnetic_order": "none"}, "measured": ["The calculation began from the structure of COD 8103998 (Zeitschrift für Kristallographie 219, 88, 2004)."], "notes_on_the_results": {"notes": ["Relaxed GaBr₃: space group P2_1/c, 16 atoms in the primitive cell, 132.63 Å³ per atom, 0.97 g/cm³", "Neighbours: Ga has 4 Br (2 at 2.28 and 2 at 2.51 Å) [GaBr₄ tetrahedron, angles 92 to 122°]. Br1 has 2 Ga at 2.51 Å (88° apart). Br2 has 1 Ga at 2.28 Å. Br3 has 1 Ga at 2.28 Å. The shortest Ga–Ga distance is 3.48 Å.", "The strongest bonds, judged by their lengths, form separate Ga₂Br₆ groups, and the shortest contact between those is Br–Br at 6.97 Å.", "Formation energy: −0.983 eV per atom, from α-Ga (space group Cmce) and solid Br₂ (space group Cmce).", "Magnetism: no moments.", "r²SCAN had relaxed the crystal to 34.93 Å³ per atom.", "Band gap (B3LYP): 5.26 eV, direct, at the zone-boundary point k = (0.5, 0.5, 0). The valence bands are as high at the zone-boundary point k = (0.5, 0.5, −0.5), to within 0.01 eV. On this structure r²SCAN's gap is 4.19 eV, and direct. Here k is in the reciprocal axes of the conventional cell."], "on_the_method": {"caveats": ["Its layers, chains or molecules are all but unbound in this functional, so its volume probably depends on where the relaxation stopped."]}}, "run_times": {"this_calculation": ["r²SCAN single point, 2 runs (16 atoms): 10 s (2 k-points) and 13 s (24 k-points, spin-polarised) on 4 vCPUs (AMD EPYC).", "r²SCAN single point (16 atoms, 24 k-points): 10 s on 16 vCPUs (AMD EPYC).", "r²SCAN relaxation, 2 runs (16 atoms): 6 s (72 k-points, 2 steps) and 7 s (24 k-points, 6 steps) on 16 vCPUs (AMD EPYC).", "B3LYP relaxation, 2 runs (16 atoms): 19 s (2 k-points, 2 steps) and 3.5 min (9 k-points, 19 steps) on 16 vCPUs (AMD EPYC).", "r²SCAN single point with band energies, 2 runs (16 atoms, 9 k-points): 31 s (bands at 53 k-points) and 36 s (bands at 34 k-points) on 16 vCPUs.", "B3LYP single point with band energies (16 atoms, 2 k-points, bands at 4 k-points): 33 s on 32 vCPUs (AMD EPYC).", "Together these used 1.7 vCPU-hours."]}}